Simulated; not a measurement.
{"fragment": "SiHCl2", "formula": "SiHCl2", "face": "TaSi₂(10-12)", "about": "Part of a network of reactions for the thermal atomic layer deposition of TaSi2 on itself. The slab was cut from the crystal at rev-vdW-DF2's lattice (a = 4.800, c = 6.586 Å), and is 7.6 Å thick, with its lowest 52% of atoms held and Si outermost. In rev-vdW-DF2 it had the lowest surface energy of 24 endings of 6 low-index faces that aren't polar, each in its smallest cell, at chemical potentials midway between those of the film's equilibria with its two neighbouring solids. In rev-vdW-DF2's tests of this slab with Cl, CO and an adatom, a finer k-mesh than the energies' moved an energy of adsorption by up to 0.009 eV (0.6%), a wider cell (where the site was the same) by 0.01 eV (0.7%), and more held layers by 0.06 eV (3.8%), where the percentages are of those energies' mean size.", "method": "Plane-wave PAW DFT. rev-vdW-DF2 made the structures and vibrations, from starts that learned potentials proposed, and r²SCAN+rVV10, optB88-vdW and RPBE are single points on those structures. optB88-vdW is close kin to rev-vdW-DF2, so their agreement shows little, and RPBE has no dispersion, so it binds large fragments too weakly. A star marks what is adsorbed. Each fragment is alone in its cell on a clean face, where a film that grows is crowded and rough. Energies are electronic, with no zero-point energy unless they say so. The slab is Ta27Si60, with its lowest 45 atoms held, in a cell of 1.53 nm² by 25 Å, with a dipole correction. Its k-mesh is 2×2 shifted for structures and 3×3 shifted for energies, which are extrapolated from a Gaussian smearing of 0.2 eV. Each energy had a search for lower electronic states. rev-vdW-DF2's also tested for a magnet, and the other methods have spin only where it found one. Free molecules and solids were relaxed in rev-vdW-DF2 too, in cells and meshes of their own, and each method has one cutoff for them and the slab. Atoms count as bonded within 1.22 times the sum of their covalent radii plus 0.1 Å, and hollows of different stacking aren't told apart. Wavenumbers are with the slab held still, so by the reduced mass the stretch of a bond to one of its atoms is too low, by up to about half where that atom is much the lighter.", "search": "The learned potential PET-MAD relaxed 112 starts, which were made by docking it at random sites. It then tried 64 changes to the lowest. Another learned potential relaxed 144 more starts. DFT relaxed 5 of the proposed structures.", "known_errors": ["Against 9 binding energies of H, O and small molecules on Ru, Rh and Ir, derived from measurements, the mean absolute error was 0.33 eV (29% of the mean size) in rev-vdW-DF2, 0.49 (43%) in r²SCAN+rVV10, 0.33 (29%) in optB88-vdW and 0.29 (25%) in RPBE. In rev-vdW-DF2, all of them were too strong. RPBE's error is mostly that of NH₃ and two alkanes, which it binds too weakly or not at all. In rev-vdW-DF2, 7 differences between them of over 0.2 eV (0.61 on average) were 25% off, and 100% had the right sign. So rev-vdW-DF2 missed our pass mark (0.2 eV and 25%, with differences under 50% off and 85% right in sign). Trends between faces are barely tested. No measured case had a halogen, a precursor or a large ligand, or was on Mo or a compound.", "A random 75 early fragments were searched again, about three times as hard and from another seed. In rev-vdW-DF2 that found a state over 0.1 eV lower (3% of a mean formation energy) in 6 of them, by at most 0.8 eV. The larger ones among them had had about 50 to 65 starts on PET-MAD, where later ones have 112."], "first_starts_that_became_something_else_on_PET-MAD": {"SiHCl* + Cl*": 19}, "formation_energy_eV": {"reaction": "2 HCl(g) + SiH4(g) → SiHCl2* + 2.5 H2(g)", "rev-vdW-DF2": -2.46, "r²SCAN+rVV10": -2.57, "optB88-vdW": -2.48, "RPBE": -1.51, "range": "1.06 eV, 47% of their mean size (0.11 eV without RPBE)", "signs": "agree"}, "in_rev-vdW-DF2": {"bonded": "Si to 1 Si and 1 Ta; H to 1 Ta", "bonds_to_the_slab_Å": {"Si2–Si(s)": [2.31], "Si2–Ta(s)": [2.82], "H3–Ta(s)": [1.99]}, "own_bonds_Å": {"Cl1–Si2": 2.07, "Si2–H3": 1.6, "Si2–Cl4": 2.07}, "bader_charge_e": -0.46, "bader_charges_e": {"Cl1": -0.73, "Si2": 1.65, "H3": -0.64, "Cl4": -0.74}, "work_function_eV": {"clean": 4.94, "with_it": 5.01}, "d_band_centre_of_the_bonded_atoms_when_clean_eV": 0.61, "largest_move_of_a_slab_atom_Å": 0.18, "wavenumbers_cm-1": "53 61 62 116 121 198 275 499 521 607 1253 1456", "poses_and_their_eV_above_it_on_the_structures_mesh": [["Si to 1 Si and 1 Ta; H to 1 Ta", 0.0], ["Si to 1 Si and 2 Ta; H to 1 Ta", 0.07], ["Si to 1 Si and 1 Ta; H to 1 Ta", 0.08], ["Si to 1 Si and 1 Ta; Cl to 1 Ta", 0.21]], "structure_Å": "Cl1 0.00 0.00 2.85; Si2 -1.32 0.53 1.35; H3 -1.83 -0.89 0.79; Cl4 -3.03 1.14 2.36; Ta(s) -1.39 -0.79 -1.15; Si(s) -0.48 1.85 -0.36"}, "doubts": ["Some of these results are doubtful; see the notes after them."], "notes_on_the_results": {"doubts": ["In DFT 1 of its 5 starts didn't stay whole, and the lowest of those became SiCl* + Cl* + H*, so this minimum may be a high and short-lived one, whose energy is no guide to how strongly the face binds it."]}, "run_times": ["a search for a fragment's poses with the learned potential PET-MAD (91 atoms): 529 s on 16 vCPUs (AMD EPYC).", "relaxations with a learned potential, and not DFT (91 atoms): 13 s on one shared H100.", "rev-vdW-DF2 relaxation of a slab, 6 runs (87 to 91 atoms): 36 to 270 s each on 16 vCPUs (AMD EPYC).", "rev-vdW-DF2 single point on a slab, with a search for lower electronic states, 4 runs (87 to 91 atoms): 24 to 348 s each on 16 vCPUs (AMD EPYC).", "r²SCAN+rVV10 single point on a slab, with a search for lower electronic states, 2 runs (87 to 91 atoms): 135 to 264 s each on 16 vCPUs (AMD EPYC).", "optB88-vdW single point on a slab, with a search for lower electronic states, 2 runs (87 to 91 atoms): 43 to 114 s each on 16 vCPUs (AMD EPYC).", "RPBE single point on a slab, with a search for lower electronic states, 2 runs (87 to 91 atoms): 48 to 67 s each on 16 vCPUs (AMD EPYC).", "rev-vdW-DF2 force constants of an adsorbate by finite differences in the DFT code (91 atoms): 525 s on 16 vCPUs (AMD EPYC)."]}